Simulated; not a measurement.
{"formula": "C14H10N2", "space_group": "P2_1/c", "property": "band gap", "method": {"name": "HSE06, without phonons or spin–orbit coupling, but for the values that name the coupling", "program": "dft", "known_error": ""}, "notes": ["HSE06's band edges were sought on its k-mesh, at points where the ground state's bands lie at or near their edges, and where its own levels pointed to a narrower gap. So a place that symmetry doesn't fix is usually taken from those bands, and is only rough.", "Coordinates of k are in the reciprocal axes of the conventional cell."], "structure": {"cell": {"a": 10.517, "b": 5.505, "c": 8.071, "beta": 98.69}, "sites": [["C", "4e", 0.0086, 0.1054, 0.0479], ["C", "4e", 0.1326, 0.0988, 0.1462], ["C", "4e", 0.1874, 0.6264, 0.602], ["C", "4e", 0.2051, 0.2514, 0.263], ["C", "4e", 0.3112, 0.6946, 0.672], ["C", "4e", 0.3278, 0.1803, 0.3339], ["C", "4e", 0.3801, 0.5404, 0.7886], ["H", "4e", 0.1192, 0.598, 0.9266], ["H", "4e", 0.1664, 0.0762, 0.796], ["H", "4e", 0.3514, 0.6353, 0.1373], ["H", "4e", 0.384, 0.2015, 0.9247], ["H", "4e", 0.4761, 0.5937, 0.8453], ["N", "4e", 0.1, 0.7485, 0.487]], "relaxed_in": "r²SCAN+rVV10", "starting_structure": "a measured one from the Crystallography Open Database"}, "values": {"band_gap_eV": 3.32, "gap_type": "indirect", "valence_top_at": "Γ", "conduction_bottom_at": "near k = (0, 0.36, 0)", "least_direct_gap_eV": 3.35, "least_direct_gap_at": "near k = (0, 0.3, 0)", "band_gap_with_spin_orbit_eV": 3.32}, "ground_state": {"method": "r²SCAN+rVV10", "program": "dft", "energy_above_hull_meV_per_atom": 171, "band_gap_eV": 2.7, "magnetic_order": "none"}, "notes_on_the_results": {"notes": ["Spin–orbit coupling doesn't change the gap in r²SCAN on this structure, and so is taken not to change HSE06's.", "The remaining notes are on the crystal's structure and ground state.", "Its volume ends 7% smaller than in the measured structure from which it began. The calculation leaves out thermal and zero-point expansion."]}, "run_times": {"this_property": ["HSE06 single point with band energies (52 atoms, 24 k-points, bands at 6 k-points): 45 s on 16 vCPUs (Intel Xeon).", "r²SCAN single point, 2 runs (52 atoms): 5 s (24 k-points) and 8 s (90 k-points) on 16 vCPUs (Intel Xeon).", "r²SCAN single point with band energies, 3 runs (52 atoms, 24 k-points): from 9 s (bands at 15 k-points) to 17 s (bands at 72 k-points) on 16 vCPUs (Intel Xeon), summing to 38 s.", "r²SCAN+SOC single point with band energies (52 atoms, 24 k-points, with a search for the band edges over many further k-points): 19 s on 16 vCPUs (Intel Xeon).", "Together these used 31 vCPU-minutes.", "Of these, the runs added for a study of the band edges with spin–orbit coupling (methods run: r²SCAN, r²SCAN+SOC) used 19 vCPU-minutes.", "A calculation may also rest on runs that weren't added for it."]}}